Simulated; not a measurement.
{"series": "on GaAs(110), with one OH on each top Ga and one H on each top As: TiL₄ binds at O–H and loses L as HL", "what_changes": "the ligand L", "about": "These values are gathered from the members' own records, and the series may have further members that aren't given here. A pair of members is compared in the methods that have both. The methods disagree on it if two put it in opposite orders, each by more than any stated margin, and it's otherwise too close to tell if one is within that margin. Signs are counted likewise. A percentage is null where the mean size is within the margin. Agreement between methods doesn't show that they're right.", "quantities": [{"quantity": "the adsorption energy, in eV", "methods_and_checks": ["Plane-wave PAW DFT on slabs in the DFT code, with no zero-point terms. A learned potential proposed the structures, r²SCAN+rVV10 converged them, and any other method is a single point on those. This sort of step missed our check against measurements. Against 4 measured apparent activation energies, of silanes with silica's OH and of water with Al–CH₃, with zero-point terms added, r²SCAN+rVV10 was off by 0.27 eV on average (31% of their mean size), and too low in 2. On the same structures the error was 0.26 eV (30%) in HSE06-D3(BJ), 0.28 eV (33%) in rev-vdW-DF2, 0.48 eV (56%) in RPBE. Of 5 differences over 0.3 eV between those cases, r²SCAN+rVV10 had the right sign in 3, and was off by 0.45 eV (55%) on average. One reference was measured in supercritical CO₂, and one is our slope through two measured rates. No barrier of a metal precursor, or on a nitride, was checked. As a rough test of energies, one molecule's ligand exchanges in r²SCAN+rVV10 released this share of a whole cycle's measured heat, which includes the film's condensation: 72% for Al₂O₃. RPBE has no dispersion term, so can put a state that dispersion binds, as it does a large adsorbed molecule, far too high. The methods' agreement is therefore also counted without it."], "members": [{"member": "Cl", "note": "Its own record lists a doubt.", "r²SCAN+rVV10": -1.16, "HSE06-D3(BJ)": -1.32, "rev-vdW-DF2": -0.96, "RPBE": 0.12, "ωB97M-V": -1.22}, {"member": "NMe₂", "note": "Its own record lists a doubt. Its largest rise ends at a product far above its lowest.", "r²SCAN+rVV10": -1.03, "HSE06-D3(BJ)": -1.06, "rev-vdW-DF2": -0.87, "RPBE": 0.54, "ωB97M-V": -1.03}], "agreement": {"margin": 0.03, "all methods but RPBE": {"on_each_member's_sign": {"agree": 2, "disagree": 0}, "on_each_pair's_order": {"agree": 1, "disagree": 0}}, "all methods": {"on_each_member's_sign": {"agree": 0, "disagree": 2}, "on_each_pair's_order": {"agree": 1, "disagree": 0}}, "HSE06-D3(BJ) against r²SCAN+rVV10": {"on_each_member's_sign": {"agree": 2, "disagree": 0}, "on_each_pair's_order": {"agree": 1, "disagree": 0}, "mean_difference": -0.095, "mean_absolute_difference_as_percent_of_the_mean_size": 8.7, "mean_absolute_difference_in_changes_between_members_as_percent_of_their_mean_size": 100.0}, "rev-vdW-DF2 against r²SCAN+rVV10": {"on_each_member's_sign": {"agree": 2, "disagree": 0}, "on_each_pair's_order": {"agree": 1, "disagree": 0}, "mean_difference": 0.18, "mean_absolute_difference_as_percent_of_the_mean_size": 16.4, "mean_absolute_difference_in_changes_between_members_as_percent_of_their_mean_size": 30.8}, "ωB97M-V against r²SCAN+rVV10": {"on_each_member's_sign": {"agree": 2, "disagree": 0}, "on_each_pair's_order": {"agree": 1, "disagree": 0}, "mean_difference": -0.03, "mean_absolute_difference_as_percent_of_the_mean_size": 2.7, "mean_absolute_difference_in_changes_between_members_as_percent_of_their_mean_size": 46.2}, "RPBE against r²SCAN+rVV10": {"on_each_member's_sign": {"agree": 0, "disagree": 2}, "on_each_pair's_order": {"agree": 1, "disagree": 0}, "mean_difference": 1.42, "mean_absolute_difference_as_percent_of_the_mean_size": 130.1, "mean_absolute_difference_in_changes_between_members_as_percent_of_their_mean_size": 223.1}}}, {"quantity": "the reaction energy, in eV", "methods_and_checks": ["Plane-wave PAW DFT on slabs in the DFT code, with no zero-point terms. A learned potential proposed the structures, r²SCAN+rVV10 converged them, and any other method is a single point on those. This sort of step missed our check against measurements. Against 4 measured apparent activation energies, of silanes with silica's OH and of water with Al–CH₃, with zero-point terms added, r²SCAN+rVV10 was off by 0.27 eV on average (31% of their mean size), and too low in 2. On the same structures the error was 0.26 eV (30%) in HSE06-D3(BJ), 0.28 eV (33%) in rev-vdW-DF2, 0.48 eV (56%) in RPBE. Of 5 differences over 0.3 eV between those cases, r²SCAN+rVV10 had the right sign in 3, and was off by 0.45 eV (55%) on average. One reference was measured in supercritical CO₂, and one is our slope through two measured rates. No barrier of a metal precursor, or on a nitride, was checked. As a rough test of energies, one molecule's ligand exchanges in r²SCAN+rVV10 released this share of a whole cycle's measured heat, which includes the film's condensation: 72% for Al₂O₃. RPBE has no dispersion term, so can put a state that dispersion binds, as it does a large adsorbed molecule, far too high. The methods' agreement is therefore also counted without it."], "members": [{"member": "Cl", "note": "Its own record lists a doubt.", "r²SCAN+rVV10": -0.75, "HSE06-D3(BJ)": -0.97, "rev-vdW-DF2": -0.69, "RPBE": -0.16, "ωB97M-V": -0.91}, {"member": "NMe₂", "note": "Its own record lists a doubt. Its largest rise ends at a product far above its lowest.", "r²SCAN+rVV10": -1.82, "HSE06-D3(BJ)": -1.79, "rev-vdW-DF2": -1.65, "RPBE": -0.29, "ωB97M-V": -1.85}], "agreement": {"margin": 0.03, "all methods but RPBE": {"on_each_member's_sign": {"agree": 2, "disagree": 0}, "on_each_pair's_order": {"agree": 1, "disagree": 0}}, "all methods": {"on_each_member's_sign": {"agree": 2, "disagree": 0}, "on_each_pair's_order": {"agree": 1, "disagree": 0}}, "HSE06-D3(BJ) against r²SCAN+rVV10": {"on_each_member's_sign": {"agree": 2, "disagree": 0}, "on_each_pair's_order": {"agree": 1, "disagree": 0}, "mean_difference": -0.095, "mean_absolute_difference_as_percent_of_the_mean_size": 9.7, "mean_absolute_difference_in_changes_between_members_as_percent_of_their_mean_size": 23.4}, "rev-vdW-DF2 against r²SCAN+rVV10": {"on_each_member's_sign": {"agree": 2, "disagree": 0}, "on_each_pair's_order": {"agree": 1, "disagree": 0}, "mean_difference": 0.115, "mean_absolute_difference_as_percent_of_the_mean_size": 8.9, "mean_absolute_difference_in_changes_between_members_as_percent_of_their_mean_size": 10.3}, "ωB97M-V against r²SCAN+rVV10": {"on_each_member's_sign": {"agree": 2, "disagree": 0}, "on_each_pair's_order": {"agree": 1, "disagree": 0}, "mean_difference": -0.095, "mean_absolute_difference_as_percent_of_the_mean_size": 7.4, "mean_absolute_difference_in_changes_between_members_as_percent_of_their_mean_size": 12.1}, "RPBE against r²SCAN+rVV10": {"on_each_member's_sign": {"agree": 2, "disagree": 0}, "on_each_pair's_order": {"agree": 1, "disagree": 0}, "mean_difference": 1.06, "mean_absolute_difference_as_percent_of_the_mean_size": 82.5, "mean_absolute_difference_in_changes_between_members_as_percent_of_their_mean_size": 87.9}}}]}